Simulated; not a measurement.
{"formula": "C6H8N2O2", "space_group": "P-1", "property": "orbital make-up of the electronic states", "method": {"name": "r²SCAN+rVV10, with Löwdin's projections of the states", "program": "our DFT code", "known_error": "In our tests on 61 crystals, our DFT code and VASP agreed within 0.05 eV on a centre and 1 point on a share nine times in ten, but another choice of orbitals often changes a share by 10 to 60% of itself, and typically moves a centre by 0.1 eV, or by 0.3 for an early metal's d and 0.7 for a metal's p."}, "notes": ["Our DFT code projects the states on free atoms' orbitals, made orthogonal by Löwdin's method, and our own script averages over energy, so counts and shares are approximate.", "A shell's centre is the mean energy of the middle 80% of its filled states, over all its element's atoms, and its marks are the means around their 10% and 90% points. Its count includes its share of the bonds, so a formally empty shell has one too.", "Energies are from the valence-band top, and states are counted down to −12 eV. A shell may have gaps between its marks, so its centre is a mean and needn't be a level. Weight in a distant band can pull a mark far out, and the centre too.", "The shares of the highest filled and the lowest empty state are means over any states that are degenerate with them. Those within 0.3 eV can differ, since a flatter band nearby can outweigh that state.", "The rest of the states lies in shells that aren't named, such as most elements' outer s, or in no orbital, as between the atoms.", "The remaining notes are on the crystal's structure and ground state.", "In a crystal of molecules, the gap in r²SCAN+rVV10 was typically 35 to 45% narrower than by G₀W₀ in our tests."], "caution": "Some of these results are doubtful; see the notes after them.", "structure": {"cell": {"a": 3.788, "b": 5.698, "c": 14.15, "alpha": 100.56, "beta": 96.58, "gamma": 90.84}, "sites": [["C", "2i", 0.0206, 0.2163, 0.224], ["C", "2i", 0.1367, 0.5085, 0.3819], ["C", "2i", 0.1744, 0.4439, 0.2763], ["C", "2i", 0.2366, 0.3065, 0.0771], ["C", "2i", 0.255, 0.7636, 0.4284], ["C", "2i", 0.3415, 0.5853, 0.2268], ["H", "2i", 0.048, 0.9934, 0.9144], ["H", "2i", 0.1416, 0.5254, 0.6093], ["H", "2i", 0.1125, 0.892, 0.391], ["H", "2i", 0.2057, 0.8011, 0.504], ["H", "2i", 0.2837, 0.3807, 0.4194], ["H", "2i", 0.4625, 0.7591, 0.2591], ["H", "2i", 0.5027, 0.6241, 0.0931], ["H", "2i", 0.4615, 0.2035, 0.5733], ["O", "2i", 0.1475, 0.9271, 0.7416], ["O", "2i", 0.2645, 0.2469, 0.9891], ["N", "2i", 0.0672, 0.164, 0.126], ["N", "2i", 0.3729, 0.5175, 0.1302]], "relaxed_in": "r²SCAN+rVV10", "starting_structure": "a measured one from the Crystallography Open Database"}, "values": {"filled_shells": {"C 2p": {"electrons_per_atom": 2.5, "centre_eV": -5.01, "lower_mark_eV": -9.1, "upper_mark_eV": -1.8}, "H 1s": {"electrons_per_atom": 0.6, "centre_eV": -5.42, "lower_mark_eV": -10.1, "upper_mark_eV": -2.5}, "O 2p": {"electrons_per_atom": 4.7, "centre_eV": -3.26, "lower_mark_eV": -6.9, "upper_mark_eV": -0.7}, "N 2p": {"electrons_per_atom": 3.6, "centre_eV": -6.03, "lower_mark_eV": -11.0, "upper_mark_eV": -1.3}}, "shares_within_0.3_eV_of_the_valence_band_top_percent": {"C 2p": 50, "O 2p": 23, "N 2p": 20, "H 1s": 6, "the rest": 1}, "shares_within_0.3_eV_of_the_conduction_band_bottom_percent": {"C 2p": 67, "N 2p": 15, "O 2p": 12, "H 1s": 1, "the rest": 5}, "shares_of_the_highest_filled_state_percent": {"C 2p": 46, "O 2p": 24, "N 2p": 23, "H 1s": 6, "the rest": 1}, "shares_of_the_lowest_empty_state_percent": {"C 2p": 68, "N 2p": 15, "O 2p": 11, "H 1s": 1, "the rest": 5}}, "ground_state": {"method": "r²SCAN+rVV10", "program": "our DFT code", "energy_above_hull_meV_per_atom": 115, "magnetic_order": "none"}, "notes_on_the_results": {"notes": ["What a shell has below the lowest energy that is counted, as in the 2s bands of N, O and F, is left out, so its count can be short. That limit may run through a band here, so the marks and centres of H 1s and N 2p may depend on it.", "The remaining notes are on the crystal's structure and ground state.", "Its volume ends 6% smaller than in the measured structure from which it began. The calculation leaves out thermal and zero-point expansion."]}, "run_times": {"this_property": ["Our DFT code, r²SCAN+rVV10 single point with density of states (36 atoms, 105 k-points, 600-point k-mesh for the density of states): 33 s on 16 vCPUs (AMD EPYC)."]}}